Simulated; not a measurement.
{"material": "amorphous SiO₂/largely crystalline HfO₂ with an oxide layer of Bi", "family": "dipole layers between amorphous silica and largely crystalline hafnia", "design": {"dopant": "Bi", "codopant": null, "share": 50}, "added_cations_1e14_per_cm2": {"Bi": 7.26}, "method": "Learned potentials made this structure. NEP89 quenched the two films, and PET-MAD relaxed them, and then, with every mass set to 25 u, melted the middle of the stack at 5000 K, held it at 3200 K for 4.5 ps, cooled it to 1400 K in 9 ps and then to 100 K, and relaxed it. r²SCAN at 500 eV (PAW, Γ point, dipole correction) then relaxed it for up to 12 steps, towards 0.12 eV/Å. Atoms tagged 0 stayed where the potentials put them, and those tagged 2 moved as one body. The undoped stacks' and crystalline oxides' values were calculated beforehand in the DFT code, with the same PAW files. A threshold shift is the vacuum step of a blank, which is the same stack with a layer of HfO₂, less this stack's.", "check_against_measurements": "This method missed its check: for six elements, differences between mean shifts were 0.32 V off, where 0.25 was allowed and predicting no change gives 0.44. That supports a large change's direction, and not its size. The other quantities are unchecked. No measured shift was compared for Bi.", "limits": "There is no silicon channel, gate metal or fixed charge, and the layer was put at the interface by hand. The potentials have no explicit long-range electrostatics. PET-MAD's energies favour large dipoles more than r²SCAN's do, so it probably exaggerates differences between layers. The slab's free faces can set its gap. The melt's height is fixed by an assumed volume for each oxide, which the added thickness mostly repeats.", "note": "This is one small glass. Its step scatters from glass to glass by 0.6 to 1.2 V, depending on the layer, so only the mean of many is a prediction. A state's shares are as the DFT code divides it among the atoms, and another division would give other shares.", "zero_of_the_shifts": "The blank only adds HfO₂ to HfO₂, which should shift nothing, yet its vacuum step lies 0.26 ± 0.05 V from that of the stack with no layer, for an unknown cause. So the zero of these shifts is unsure by about that much, and those from the blank were mostly more negative than the measured ones.", "threshold_shift_of_all_cells_V": {"mean": -0.673, "standard_error": 0.064, "cells": 128, "mean_from_the_stack_with_no_layer": -0.408}, "r2SCAN": {"vacuum_step_hafnia_less_silica_eV": -0.636, "slab_gap_eV": 3.297, "highest_filled_state_shares": {"O": 0.78, "Si": 0.0, "Hf": 0.05, "Bi": 0.17}, "lowest_empty_state_shares": {"O": 0.45, "Si": 0.02, "Hf": 0.03, "Bi": 0.5}, "threshold_shift_V": -0.594, "largest_force_left_eV_per_angstrom": 0.458, "dopants": {"Bi": {"effective_coordination_number": 3.84, "oxygen_bond_angstrom": 2.177, "share_of_its_oxygens_on_Si": 0.31, "share_of_its_oxygens_on_Hf": 0.69}}, "Si_O_Si_bridges": 44, "oxygens_on_one_Si": 8, "O_O_bonds": 0}, "structure_from_the_learned_potentials": {"cell_angstrom": [10.5, 10.5, 30.0], "elements": "O Si O O Si Si O O O O O Si O Si O Si O O Si O O O O Si Si O Si O Si O Si O O O Si Si O O Si O O O Si O Si O Si Si Si O O O Si Si O O O Si O O O O O O O Si O O O O O O O O O Hf Hf O O O O O O O O Hf O O O O O O O Hf O O O O O O Hf Hf O O O O Hf O Hf Hf O O O Hf Hf O O O O Hf O O O Hf O Hf O O O Hf Hf Hf O Hf O Hf O Hf Hf Hf Hf O O Hf O O O Bi Bi O Bi O O O Bi O O Bi O Bi Bi O Bi O", "tags": "10000011001001100010110110111100101010111001000100110000111000100000101021221112222212211222121221111221111112211112122111212222222222111122111111111111111111111111", "positions_angstrom": [[8.414, 9.402, 9.785], [5.124, 1.172, 6.381], [5.323, 3.706, 8.719], [8.865, 1.651, 6.084], [7.66, 2.62, 6.603], [10.136, 1.412, 7.054], [7.912, 1.327, 12.528], [3.71, 0.43, 10.72], [8.237, 4.099, 6.35], [4.528, 6.225, 8.725], [10.18, 8.115, 12.729], [8.641, 9.618, 8.211], [7.549, 8.554, 5.359], [3.763, 1.136, 12.224], [3.199, 2.661, 12.086], [0.167, 6.698, 8.745], [8.772, 8.165, 7.509], [3.753, 8.69, 9.186], [2.858, 10.008, 9.625], [9.89, 0.076, 7.932], [9.84, 4.08, 10.325], [5.313, 1.294, 12.703], [0.75, 8.021, 7.949], [9.501, 7.109, 11.724], [7.01, 8.755, 15.727], [2.434, 0.303, 8.245], [7.279, 8.675, 10.69], [7.944, 7.522, 11.572], [2.359, 3.558, 11.05], [3.324, 4.432, 10.13], [5.025, 7.752, 8.77], [9.002, 6.321, 5.54], [6.326, 1.764, 10.4], [10.246, 2.674, 8.083], [9.478, 1.544, 12.174], [6.013, 2.256, 8.916], [10.447, 0.513, 12.898], [3.163, 4.462, 7.322], [10.392, 2.688, 9.69], [1.368, 4.502, 11.938], [6.544, 9.824, 11.537], [3.552, 1.296, 6.001], [1.809, 5.321, 7.019], [5.933, 9.193, 14.595], [9.44, 5.14, 6.569], [1.423, 5.681, 8.572], [2.34, 0.419, 6.635], [10.243, 4.339, 11.888], [8.935, 7.883, 5.9], [7.305, 10.165, 7.486], [1.524, 9.586, 10.439], [9.813, 3.043, 12.76], [4.047, 4.688, 8.714], [1.264, 8.144, 6.4], [5.156, 1.198, 8.019], [0.493, 4.634, 6.299], [6.185, 7.895, 9.838], [6.557, 0.924, 11.766], [9.629, 1.528, 10.539], [9.471, 5.82, 8.046], [0.996, 1.225, 6.229], [10.416, 8.448, 5.496], [9.494, 5.636, 12.422], [2.024, 6.709, 6.153], [6.22, 2.295, 5.891], [6.49, 9.203, 6.438], [7.465, 2.416, 8.207], [5.609, 8.139, 7.294], [10.255, 7.028, 10.265], [2.268, 9.375, 6.112], [1.468, 2.589, 10.095], [5.518, 10.246, 5.704], [4.437, 5.063, 24.591], [3.032, 7.078, 18.637], [6.921, 10.312, 22.823], [8.396, 3.312, 24.21], [9.44, 6.897, 20.429], [5.574, 8.593, 20.914], [4.383, 2.441, 15.935], [1.671, 3.309, 22.824], [4.439, 8.561, 24.587], [6.918, 3.313, 22.828], [9.644, 3.321, 22.623], [4.439, 1.562, 24.588], [2.492, 4.98, 16.599], [5.806, 5.063, 23.118], [4.397, 10.314, 22.63], [3.485, 8.465, 16.124], [3.044, 5.148, 20.564], [1.672, 6.809, 22.826], [1.997, 1.557, 24.638], [9.691, 1.564, 24.576], [8.003, 3.185, 19.083], [0.558, 5.06, 23.109], [2.997, 1.44, 20.66], [7.251, 8.563, 24.639], [1.996, 5.057, 24.639], [2.958, 10.131, 18.724], [0.289, 7.104, 18.921], [5.512, 1.525, 21.017], [1.605, 1.554, 19.095], [0.561, 8.558, 23.107], [4.393, 6.814, 22.632], [3.018, 8.535, 20.793], [8.259, 1.475, 20.833], [0.387, 10.259, 18.978], [6.803, 1.605, 19.403], [5.694, 6.831, 19.043], [6.789, 8.593, 19.165], [0.562, 1.558, 23.106], [7.252, 1.561, 24.638], [8.149, 10.478, 18.723], [5.302, 4.954, 17.262], [9.493, 10.362, 20.511], [4.119, 3.309, 20.524], [1.997, 8.56, 24.638], [5.531, 5.046, 20.93], [6.92, 6.812, 22.828], [1.674, 10.31, 22.821], [3.923, 6.311, 16.839], [8.28, 8.64, 20.6], [8.223, 7.22, 18.514], [9.69, 5.064, 24.584], [9.437, 3.314, 20.493], [9.692, 8.561, 24.579], [8.397, 6.81, 24.211], [4.392, 3.318, 22.633], [9.644, 6.813, 22.622], [7.25, 5.062, 24.641], [3.142, 3.308, 24.217], [8.398, 10.311, 24.208], [5.809, 1.562, 23.116], [9.647, 10.313, 22.622], [3.144, 10.308, 24.214], [0.33, 8.606, 20.991], [6.747, 4.911, 19.014], [7.846, 4.828, 17.174], [4.247, 6.799, 20.494], [3.143, 6.808, 24.217], [5.81, 8.563, 23.116], [4.158, 10.29, 20.567], [2.834, 3.191, 18.951], [0.219, 5.057, 20.909], [1.61, 8.579, 19.348], [3.014, 0.344, 13.388], [7.576, 7.262, 15.527], [0.302, 1.545, 20.945], [1.29, 9.461, 12.541], [9.037, 6.432, 16.734], [5.522, 10.396, 19.019], [1.538, 4.968, 18.98], [1.886, 1.524, 17.032], [5.539, 3.212, 19.107], [0.18, 3.048, 18.907], [4.296, 10.355, 16.987], [4.536, 6.333, 14.937], [8.266, 9.787, 15.768], [4.188, 8.183, 14.103], [8.262, 5.257, 20.37], [2.42, 2.961, 15.632], [6.192, 3.558, 15.906], [6.87, 1.761, 17.061], [8.816, 0.896, 16.902], [6.171, 8.858, 17.14]]}, "structure_after_r2SCAN": {"cell_angstrom": [10.5, 10.5, 30.0], "elements": "O Si O O Si Si O O O O O Si O Si O Si O O Si O O O O Si Si O Si O Si O Si O O O Si Si O O Si O O O Si O Si O Si Si Si O O O Si Si O O O Si O O O O O O O Si O O O O O O O O O Hf Hf O O O O O O O O Hf O O O O O O O Hf O O O O O O Hf Hf O O O O Hf O Hf Hf O O O Hf Hf O O O O Hf O O O Hf O Hf O O O Hf Hf Hf O Hf O Hf O Hf Hf Hf Hf O O Hf O O O Bi Bi O Bi O O O Bi O O Bi O Bi Bi O Bi O", "tags": "10000011001001100010110110111100101010111001000100110000111000100000101021221112222212211222121221111221111112211112122111212222222222111122111111111111111111111111", "positions_angstrom": [[8.429, 9.393, 9.777], [5.124, 1.172, 6.381], [5.323, 3.706, 8.719], [8.865, 1.651, 6.084], [7.66, 2.62, 6.603], [10.136, 1.412, 7.054], [7.884, 1.339, 12.486], [3.706, 0.444, 10.654], [8.237, 4.099, 6.35], [4.528, 6.225, 8.725], [10.406, 7.853, 12.792], [8.641, 9.618, 8.211], [7.549, 8.554, 5.359], [3.751, 1.178, 12.114], [3.322, 2.738, 11.982], [0.167, 6.698, 8.745], [8.772, 8.165, 7.509], [3.753, 8.69, 9.186], [2.84, 9.99, 9.612], [9.89, 0.076, 7.932], [9.834, 4.025, 10.311], [5.282, 1.212, 12.672], [0.75, 8.021, 7.949], [9.556, 7.032, 11.754], [6.725, 7.732, 14.826], [2.434, 0.303, 8.245], [7.303, 8.653, 10.68], [8.052, 7.591, 11.601], [2.368, 3.591, 11.018], [3.299, 4.51, 10.117], [5.025, 7.752, 8.77], [9.002, 6.321, 5.54], [6.304, 1.801, 10.407], [10.246, 2.674, 8.083], [9.467, 1.463, 12.132], [6.013, 2.256, 8.916], [10.285, 0.324, 12.88], [3.163, 4.462, 7.322], [10.411, 2.649, 9.683], [1.364, 4.508, 11.918], [6.535, 9.828, 11.445], [3.552, 1.296, 6.001], [1.809, 5.321, 7.019], [5.646, 8.09, 13.659], [9.44, 5.14, 6.569], [1.423, 5.681, 8.572], [2.34, 0.419, 6.635], [10.244, 4.277, 11.866], [8.935, 7.883, 5.9], [7.305, 10.165, 7.486], [1.536, 9.542, 10.45], [9.905, 2.935, 12.711], [4.047, 4.688, 8.714], [1.264, 8.144, 6.4], [5.156, 1.198, 8.019], [0.493, 4.634, 6.299], [6.209, 7.845, 9.838], [6.538, 0.896, 11.723], [9.664, 1.461, 10.506], [9.471, 5.82, 8.046], [0.996, 1.225, 6.229], [10.416, 8.448, 5.496], [9.428, 5.53, 12.392], [2.024, 6.709, 6.153], [6.22, 2.295, 5.891], [6.49, 9.203, 6.438], [7.465, 2.416, 8.207], [5.609, 8.139, 7.294], [10.269, 6.988, 10.272], [2.268, 9.375, 6.112], [1.491, 2.589, 10.086], [5.518, 10.246, 5.704], [4.229, 4.106, 23.721], [2.672, 6.158, 17.89], [6.713, 9.355, 21.953], [8.188, 2.356, 23.34], [9.185, 5.896, 19.599], [5.359, 7.646, 20.024], [4.277, 1.6, 15.397], [1.463, 2.352, 21.954], [4.231, 7.604, 23.717], [6.71, 2.356, 21.958], [9.436, 2.364, 21.753], [4.231, 0.605, 23.718], [2.567, 4.191, 16.067], [5.598, 4.106, 22.248], [4.188, 9.357, 21.76], [3.225, 7.511, 15.329], [2.833, 4.178, 19.68], [1.463, 5.852, 21.956], [1.789, 0.6, 23.768], [9.483, 0.607, 23.706], [7.726, 2.303, 18.294], [0.35, 4.103, 22.239], [2.787, 0.5, 19.812], [7.043, 7.606, 23.769], [1.788, 4.1, 23.769], [2.699, 9.148, 17.943], [-0.068, 6.203, 18.027], [5.308, 0.554, 20.139], [1.368, 0.566, 18.293], [0.353, 7.601, 22.237], [4.185, 5.858, 21.762], [2.762, 7.613, 20.004], [8.049, 0.501, 19.906], [0.101, 9.301, 18.087], [6.567, 0.664, 18.498], [5.201, 5.969, 18.074], [6.517, 7.637, 18.255], [0.353, 0.602, 22.236], [7.044, 0.604, 23.768], [7.873, 9.441, 17.839], [5.379, 4.118, 16.464], [9.232, 9.373, 19.638], [3.889, 2.35, 19.635], [1.789, 7.603, 23.768], [5.34, 4.151, 20.022], [6.712, 5.855, 21.958], [1.466, 9.353, 21.951], [3.969, 5.552, 16.243], [8.045, 7.647, 19.672], [7.765, 5.97, 17.731], [9.482, 4.108, 23.714], [9.243, 2.36, 19.62], [9.483, 7.604, 23.709], [8.189, 5.854, 23.341], [4.183, 2.361, 21.763], [9.436, 5.856, 21.752], [7.041, 4.105, 23.771], [2.934, 2.351, 23.347], [8.189, 9.354, 23.338], [5.6, 0.605, 22.246], [9.439, 9.356, 21.752], [2.936, 9.351, 23.344], [0.087, 7.641, 20.142], [6.569, 3.993, 18.229], [7.885, 3.679, 16.223], [3.936, 5.883, 19.668], [2.935, 5.851, 23.347], [5.601, 7.606, 22.246], [3.945, 9.338, 19.708], [2.549, 2.229, 18.073], [0.019, 4.093, 20.05], [1.33, 7.623, 18.522], [2.829, 0.54, 13.243], [7.352, 6.255, 14.643], [0.099, 0.561, 20.085], [1.312, 9.416, 12.558], [8.814, 5.456, 15.886], [5.248, 9.467, 18.097], [1.35, 4.063, 18.041], [1.934, 0.342, 16.208], [5.283, 2.262, 18.235], [-0.081, 2.005, 17.991], [3.841, 9.591, 16.123], [4.419, 5.313, 14.255], [7.929, 8.826, 14.844], [3.896, 7.012, 13.351], [8.053, 4.259, 19.662], [2.334, 2.108, 15.059], [6.133, 2.672, 15.099], [6.763, 0.842, 16.224], [8.62, -0.157, 16.026], [5.921, 7.777, 16.247]]}, "run_times": ["melt and quench of 2 cells with the learned potential PET-MAD, 64 runs (164 atoms): 2,056 to 6,137 s each on 4 vCPUs (AMD EPYC, Intel Xeon).", "r²SCAN relaxation, 128 runs (164 atoms): 102 to 1,683 s each on 16 vCPUs (AMD EPYC, Intel Xeon).", "HSE06 single point, 4 runs (164 atoms): 392 to 1,036 s each on 16 vCPUs (AMD EPYC, Intel Xeon)."]}